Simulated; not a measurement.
{"formula": "C13H13ClN4O", "space_group": "P-1", "property": "electric field gradients and quadrupole couplings", "method": {"name": "r²SCAN+rVV10", "program": "dft", "known_error": "In our tests on 74 crystals, 83 quadrupole couplings of various elements lay typically 10% from the measured ones, and within 25% four times in five, though small ones can be far off."}, "notes": ["The gradients are for atoms at rest. Vzz is the tensor's principal value of largest size. A coupling is the size of eQVzz/h, for the isotope's tabulated quadrupole moment Q (Stone, IAEA, INDC(NDS)-0833, 2021). A site's number counts its element's sites in the structure's order.", "Our tests had no ²H, and no ¹⁴N in a molecule. Where water or a CH₃, NH₃ or NH₄ group turns, a measured coupling is an average, and can be far smaller.", "The remaining notes are on the crystal's structure and ground state.", "In a crystal of molecules, the gap in r²SCAN+rVV10 was typically 35 to 45% narrower than by G₀W₀ in our tests."], "values": {"sites": {"C1": {"Vzz_1e21_V_per_m2": 2.7, "asymmetry": 0.58}, "C2": {"Vzz_1e21_V_per_m2": -2.9, "asymmetry": 0.21}, "C3": {"Vzz_1e21_V_per_m2": 2.64, "asymmetry": 0.21}, "C4": {"Vzz_1e21_V_per_m2": 2.63, "asymmetry": 0.29}, "C5": {"Vzz_1e21_V_per_m2": 2.48, "asymmetry": 0.29}, "C6": {"Vzz_1e21_V_per_m2": -0.6, "asymmetry": 0.76}, "C7": {"Vzz_1e21_V_per_m2": 3.03, "asymmetry": 0.13}, "C8": {"Vzz_1e21_V_per_m2": -3.32, "asymmetry": 0.06}, "C9": {"Vzz_1e21_V_per_m2": 3.57, "asymmetry": 0.3}, "C10": {"Vzz_1e21_V_per_m2": 3.27, "asymmetry": 0.09}, "C11": {"Vzz_1e21_V_per_m2": 2.89, "asymmetry": 0.14}, "C12": {"Vzz_1e21_V_per_m2": 4.67, "asymmetry": 0.3}, "C13": {"Vzz_1e21_V_per_m2": 0.77, "asymmetry": 0.58}, "H1": {"Vzz_1e21_V_per_m2": 2.88, "asymmetry": 0.06, "isotope": "2H", "quadrupole_coupling_size_MHz": 0.199, "highest_NQR_line_MHz": 0.152}, "H2": {"Vzz_1e21_V_per_m2": 2.89, "asymmetry": 0.07, "isotope": "2H", "quadrupole_coupling_size_MHz": 0.2, "highest_NQR_line_MHz": 0.153}, "H3": {"Vzz_1e21_V_per_m2": 3.29, "asymmetry": 0.17, "isotope": "2H", "quadrupole_coupling_size_MHz": 0.227, "highest_NQR_line_MHz": 0.18}, "H4": {"Vzz_1e21_V_per_m2": 2.94, "asymmetry": 0.06, "isotope": "2H", "quadrupole_coupling_size_MHz": 0.203, "highest_NQR_line_MHz": 0.155}, "H5": {"Vzz_1e21_V_per_m2": 2.71, "asymmetry": 0.08, "isotope": "2H", "quadrupole_coupling_size_MHz": 0.188, "highest_NQR_line_MHz": 0.144}, "H6": {"Vzz_1e21_V_per_m2": 2.82, "asymmetry": 0.02, "isotope": "2H", "quadrupole_coupling_size_MHz": 0.195, "highest_NQR_line_MHz": 0.147}, "H7": {"Vzz_1e21_V_per_m2": 2.51, "asymmetry": 0.06, "isotope": "2H", "quadrupole_coupling_size_MHz": 0.173, "highest_NQR_line_MHz": 0.133}, "H8": {"Vzz_1e21_V_per_m2": 2.73, "asymmetry": 0.08, "isotope": "2H", "quadrupole_coupling_size_MHz": 0.189, "highest_NQR_line_MHz": 0.145}, "H9": {"Vzz_1e21_V_per_m2": 2.78, "asymmetry": 0.06, "isotope": "2H", "quadrupole_coupling_size_MHz": 0.192, "highest_NQR_line_MHz": 0.147}, "H10": {"Vzz_1e21_V_per_m2": 3.38, "asymmetry": 0.16, "isotope": "2H", "quadrupole_coupling_size_MHz": 0.234, "highest_NQR_line_MHz": 0.185}, "H11": {"Vzz_1e21_V_per_m2": 2.82, "asymmetry": 0.01, "isotope": "2H", "quadrupole_coupling_size_MHz": 0.195, "highest_NQR_line_MHz": 0.147}, "H12": {"Vzz_1e21_V_per_m2": 2.91, "asymmetry": 0.06, "isotope": "2H", "quadrupole_coupling_size_MHz": 0.201, "highest_NQR_line_MHz": 0.154}, "H13": {"Vzz_1e21_V_per_m2": 2.79, "asymmetry": 0.03, "isotope": "2H", "quadrupole_coupling_size_MHz": 0.193, "highest_NQR_line_MHz": 0.146}, "O": {"Vzz_1e21_V_per_m2": -18.0, "asymmetry": 0.18, "isotope": "17O", "quadrupole_coupling_size_MHz": 11.2, "highest_NQR_line_MHz": 3.32}, "N1": {"Vzz_1e21_V_per_m2": -9.35, "asymmetry": 0.07, "isotope": "14N", "quadrupole_coupling_size_MHz": 4.62, "highest_NQR_line_MHz": 3.54}, "N2": {"Vzz_1e21_V_per_m2": -6.66, "asymmetry": 0.53, "isotope": "14N", "quadrupole_coupling_size_MHz": 3.29, "highest_NQR_line_MHz": 2.91}, "N3": {"Vzz_1e21_V_per_m2": -7.62, "asymmetry": 0.49, "isotope": "14N", "quadrupole_coupling_size_MHz": 3.76, "highest_NQR_line_MHz": 3.28}, "N4": {"Vzz_1e21_V_per_m2": -6.78, "asymmetry": 0.33, "isotope": "14N", "quadrupole_coupling_size_MHz": 3.35, "highest_NQR_line_MHz": 2.79}, "Cl": {"Vzz_1e21_V_per_m2": 34.4, "asymmetry": 0.28, "Vzz_axis": "towards a neighbouring C", "isotope": "35Cl", "quadrupole_coupling_size_MHz": 67.9, "highest_NQR_line_MHz": 34.4}}}, "structure": {"cell": {"a": 8.044, "b": 8.755, "c": 9.086, "alpha": 82.39, "beta": 82.4, "gamma": 73.92}, "sites": [["C", "2i", 0.0035, 0.0148, 0.1867], ["C", "2i", 0.0525, 0.2234, 0.6645], ["C", "2i", 0.0667, 0.371, 0.6945], ["C", "2i", 0.0877, 0.2413, 0.0961], ["C", "2i", 0.1426, 0.1555, 0.5369], ["C", "2i", 0.1766, 0.9, 0.8247], ["C", "2i", 0.175, 0.4474, 0.5996], ["C", "2i", 0.2003, 0.7351, 0.8606], ["C", "2i", 0.2421, 0.7722, 0.2161], ["C", "2i", 0.2527, 0.2318, 0.4431], ["C", "2i", 0.2694, 0.3776, 0.4749], ["C", "2i", 0.3101, 0.9814, 0.8319], ["C", "2i", 0.3412, 0.7816, 0.3441], ["H", "2i", -0.0034, 0.4243, 0.7933], ["H", "2i", 0.1294, 0.0414, 0.5134], ["H", "2i", 0.1855, 0.4254, -0.0001], ["H", "2i", 0.1857, 0.5617, 0.6244], ["H", "2i", 0.2478, 0.6482, 0.2043], ["H", "2i", 0.2791, 0.7433, 0.4518], ["H", "2i", 0.2628, 0.1123, 0.8255], ["H", "2i", 0.2987, 0.8235, 0.1126], ["H", "2i", 0.3245, 0.1779, 0.345], ["H", "2i", 0.3401, 0.2443, 0.0535], ["H", "2i", 0.3513, 0.903, 0.345], ["H", "2i", 0.3562, 0.4365, 0.4027], ["H", "2i", 0.473, 0.7038, 0.3299], ["O", "2i", 0.4625, 0.9184, 0.8516], ["N", "2i", 0.0556, 0.8568, 0.2355], ["N", "2i", 0.0776, 0.6618, 0.9017], ["N", "2i", 0.1306, 0.0864, 0.1447], ["N", "2i", 0.2156, 0.31, 0.0453], ["Cl", "2i", 0.4082, 0.6062, 0.8531]], "relaxed_in": "r²SCAN+rVV10", "starting_structure": "a measured one from the Crystallography Open Database"}, "ground_state": {"method": "r²SCAN+rVV10", "program": "dft", "energy_above_hull_meV_per_atom": 241, "magnetic_order": "none"}, "notes_on_the_results": {"notes": ["By Löwdin's projections, Cl's p orbital along the axis of Vzz holds 1.28 electrons, and the two across it 1.92 each on average. These counts move charge from anions to cations, so they compare only between sites with like neighbours, and to about 0.03 electron. In our tests such counts followed large changes of a gradient, but not always those of about 10%."]}, "run_times": {"this_property": ["r²SCAN+rVV10 single point with electric field gradients (64 atoms, 80 k-points): 29 s on 16 vCPUs (AMD EPYC).", "r²SCAN+rVV10 single point (64 atoms, 80 k-points): 46 s on 16 vCPUs (AMD EPYC).", "Together these used 20 vCPU-minutes."]}}